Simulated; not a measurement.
{"formula": "Sr2BN2F", "space_group": "Pnma", "property": "point defect", "of": {"defect": "O on N's site", "site": ["N", "4c", 0.3173, 0.25, 0.7293]}, "method": {"name": "r²SCAN supercell at one k-point, searched from several starting structures in PBEsol, corrected for its size, and set against HSE06's band edges", "program": "VASP 6.6.1, with our DFT code for the band edges and the permittivity, and pydefect 0.10.1 for the correction", "known_error": "Twenty donors' levels were 0.15 eV from measured ones on average, but the seven deeper than 0.1 eV were 0.4 off and the worst 1.4; formation energies were 0.5 eV off for Schottky and Frenkel pairs, nearly all in halides, and a like calculation of neutral oxygen vacancies was 0.8 eV off."}, "notes": ["Charges from +1 to −1 were calculated, in a supercell of 72 atoms whose images lie 9.9 Å apart. There, at one mean-value k-point, away from Γ, VASP relaxed eleven defect structures with PBEsol, and then, with r²SCAN, the best at each charge that the defect held. A relaxation stops, often at its first step in the second functional, once it is predicted to gain under 4 meV more in the first or 8 meV in the second, and that gain is counted. One that runs out of steps may have up to 50 meV left. The size correction (after Kumagai and Oba) uses a static permittivity of 9.4 to 10.4 by axis. Of two sites it is on the one that is lowest at a charge of +1, by 0.35 eV in PBEsol. Its other charges were started only there, and on another site its levels may differ.", "The remaining notes are on the crystal's structure and ground state.", "The gap in r²SCAN is typically 20 to 30% too narrow, by our tests."], "caution": "Some of these results are doubtful; see the notes after them.", "values": {"host_band_gap_eV": 3.74, "stable_charges": [1, 0], "further_charges_may_be_stable": true, "transition_levels": [{"charges": "+1/0", "above_valence_band_eV": null, "below_conduction_band_eV": null}], "formation_energy_with_fermi_level_at_valence_band_top_eV": {"+1": -1.66, "0": null, "-1": 4.67}, "formation_energy_with_fermi_level_in_mid_gap_eV": 0.22, "growth_for_these_energies": {"favours_the_defect": "most", "chemical_potentials_from_elements_at_0_K_eV": {"O": -5.35, "N": -2.24}, "in_equilibrium_with": ["solid SrF₂ from the Materials Project", "solid SrB₆ from the Materials Project", "solid SrO from the Materials Project", "solid SrBON from the Materials Project"]}, "unpaired_electrons": {"+1": 0, "0": 1}}, "structure": {"cell": {"a": 9.865, "b": 3.908, "c": 10.197}, "sites": [["Sr", "4c", 0.0262, 0.25, 0.1616], ["Sr", "4c", 0.1767, 0.25, 0.5201], ["B", "4c", 0.2289, 0.25, 0.8276], ["N", "4c", 0.1472, 0.25, 0.9337], ["N", "4c", 0.3173, 0.25, 0.7293], ["F", "4c", 0.4538, 0.25, 0.1005]], "relaxed_in": "r²SCAN", "starting_structure": "a measured one from the Crystallography Open Database"}, "ground_state": {"method": "r²SCAN", "program": "our DFT code", "energy_above_hull_meV_per_atom": 0, "magnetic_order": "none"}, "notes_on_the_results": {"notes": ["Aligned by the mean electrostatic potential, HSE06's valence-band top lies 0.49 eV below r²SCAN's, and its conduction-band bottom 0.20 eV above r²SCAN's, whose gap is 3.05 eV with the supercell's settings. Unless it is said below, a deep level stays put while those edges move, so its depth changes by that edge's shift.", "It isn't known whether the defect can turn negative.", "At a charge of +1, it has 1 B at 1.30 Å, where N had 1 B at 1.33 Å. At a charge of 0 the defect has the localised electron. 28% of its orbital is on one B, with 27% on one N, 19% on one O and 8% on one Sr nearby. The B's bond to O, of 1.30 Å, lengthens by 0.08 Å, and its bond to N, of 1.31 Å, lengthens by 0.06 Å. The angle between those two bonds closes from 178° to 142°.", "At a charge of −1 it or the atoms near it can rearrange, but the best such structure that was found misses being stable by 0.20 eV where it comes nearest: it has 1 B at 1.44 Å, where N had 1 B at 1.33 Å, and lies 0.4 Å off the site.", "The following capture's numbers are only for information, and aren't settled, since the energy of one of its two charges isn't. At a charge of 0 the defect can capture a hole from the valence-band top, which frees 2.38 eV. The atoms then move, by 4.2 amu^½ Å in mass-weighted distance, and give 1.91 eV to phonons, so the emission peaks at 0.46 eV. Of that relaxation, 0.36 eV is the correction for the cell's size, mostly for the ions' polarisation beyond it. The motion and its forces are only those within the cell. By the forces that set off that motion, the phonons' mean energy is 79 meV, and so the Huang–Rhys factor is 24. That makes the band 0.92 eV wide at half its height in the cold, and 0.96 eV at 300 K. The two states' parabolas cross 0.03 eV up, which is the classical barrier to capture without light. Any error in HSE06's gap passes into these energies.", "At a charge of 0 the electron is loosely trapped. In our tests such ones came out up to 1.1 eV deeper than in HSE06, so that charge's energy and levels aren't settled.", "These numbers aren't settled, and are only for information. With the Fermi level at the valence-band top, the formation energy came out at 0.72 eV at a charge of 0. A localised carrier's energy is from an orbital of the distorted cell without it, and moves with its band edge from r²SCAN to HSE06. Counted from the valence-band top, the runs put the level (+1/0) at 2.38 eV.", "F₂, N₂ and O₂ are taken as no richer than at 1000 K and 1 bar, and all else is at 0 K. With the Fermi level less than 1.66 eV above the valence-band top its energy is below zero, so it would form until it had pushed the Fermi level back.", "Only the nearest neighbours are listed, so longer bonds may be left out. HSE06 often makes so wide a gap too narrow, by a few tenths of an eV or, in the widest, by over 2 eV, so levels may lie further from one edge or both than is given, and one just inside the true gap may be missed. The edges' error also passes into the formation energies of charged states, and of those with a shallow or localised carrier."]}, "run_times": {"this_property": ["Our DFT code, r²SCAN single point (24 atoms, 24 k-points): 14 s on 4 vCPUs (AMD EPYC).", "Our DFT code, HSE06 single point (24 atoms, 12 k-points): 58 s on 16 vCPUs (AMD EPYC).", "Our DFT code, r²SCAN single point with band energies (24 atoms, 48 k-points, bands at 4 k-points): 24 s on 4 vCPUs (AMD EPYC).", "Our DFT code, r²SCAN DFPT Γ-point phonons, permittivity and Born charges with their ground state (24 atoms, 24 k-points, further k-points of its own for the field's response): 51 s on 16 vCPUs (AMD EPYC).", "pydefect, finite-size charge corrections, 16 runs: 2 to 5 s each on 4 vCPUs (AMD EPYC), summing to 42 s.", "Its runs, timed or not, include those on the perfect crystal, and any on an element, but not those behind its hull of competing phases."]}}